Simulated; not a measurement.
{"formula": "Ba4SrSn3O12", "space_group": "Im-3m", "property": "magnetic ground state among collinear orders", "method": {"name": "r²SCAN", "program": "dft", "known_error": "On oxides and halides that come out as metals without a U in our tests, it told rightly whether a magnet has a net moment or is an antiferromagnet in 25 of 44, and gave moments to 32 of 38 that have no magnetic order. Its competing phases and elements may have used any of our builds. Put on one zero, their energies agreed within 0.13 meV per atom in nine of ten, but about one magnetic run in fifty ended in another state."}, "notes": ["The moments are spins alone, and a site's is that within a sphere whose radius is about 0.4 of its atom's shortest bond.", "A label such as O1 counts that element's sites, in the structure's order.", "The values with spin–orbit coupling rest on a further run, with no atom moved and the spins started along c. All the others leave it out.", "r²SCAN can give a metal moments that are too large, or that the real one lacks, and can choose the wrong order."], "caution": "Some of these results are doubtful; see the notes after them.", "values": {"magnetic_order": "ferromagnetic", "kind_of_order_is_decided_in_this_method": false, "net_moment_μB_per_formula_unit": 2.0, "magnetisation_T": 0.075, "site_moments_μB": {"O1": 0.19, "O2": 0.14}, "spin_polarisation_at_fermi_level_percent": -100, "whole_band_gap_of_the_insulating_spin_eV": 4.08, "with_spin_orbit": {"sizes_of_spin_moments_μB": {"O": 0.17}, "net_spin_moment_μB_per_formula_unit": 2.0}, "without_it_on_the_same_k_points": {"sizes_of_spin_moments_μB": {"O": 0.17}, "net_spin_moment_μB_per_formula_unit": 2.0}, "list_of_orders": [{"order": "parallel spins", "energy_meV_per_magnetic_atom": 0}, {"order": "spins opposed in none of the O1–O1 pairs at 3.02 Å and all at 5.24 Å (0.2 μB on only 2/3 of the O)", "energy_meV_per_magnetic_atom": 3.3}, {"order": "spins opposed in 1/3 of the O1–O1 pairs at 3.02 Å and 2/3 at 5.24 Å (0.2 μB on only 1/3 of the O)", "energy_meV_per_magnetic_atom": 5.2}, {"order": "no moments", "energy_meV_per_magnetic_atom": 9.6}]}, "structure": {"cell": {"a": 8.549}, "sites": [["Ba", "8c", 0.25, 0.25, 0.25], ["Sr", "2a", 0, 0, 0], ["Sn", "6b", 0, 0.5, 0.5], ["O", "12d", 0.25, 0, 0.5], ["O", "12e", 0.2718, 0, 0]], "relaxed_in": "r²SCAN", "starting_structure": "a calculated one from the Alexandria database"}, "ground_state": {"method": "r²SCAN", "program": "dft", "energy_above_hull_meV_per_atom": 126}, "notes_on_the_results": {"notes": ["By their coarse meshes of k-points, the list's energies can be several meV off.", "The polarisation is averaged over about 0.1 eV, and is negative since it favours the minority spin.", "The magnetic order is undecided, since the lowest states are too close to rank with confidence. One of them has opposed spins and no net moment, and the values are for another.", "This is the lowest state found from eight collinear starts. The list's distances and energies, per O, are from rougher runs with fewer k-points, on the structure relaxed from parallel spins. With the full k-points, and relaxed only where that promised a gain, the best other state lies 3.4 meV per O higher.", "The ground state's Fermi level lies about 0.3 eV below a gap of about 3.6 eV, with 2 holes between them for every 20 atoms. It is a half-metal, with its gap in the majority spin. The crystal's carriers and moments are those of holes in its anions' p bands. A functional without exact exchange spreads such holes too far, and so can a hybrid on the same symmetric structure. A real crystal would probably trap them, on single anions or in bonds between two, and not be a magnetic metal."]}}